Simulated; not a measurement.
{"formula": "Fe3Rh4Al", "space_group": "Pmmm", "property": "relaxed structure and formation energy", "method": {"name": "r²SCAN", "program": "dft", "known_error": "On magnetic metals in our tests, it missed measured formation enthalpies by 0.08 eV per atom and volumes by 2% on average. Its competing phases and elements may have used any of our builds. Put on one zero, their energies agreed within 0.13 meV per atom in nine of ten, but about one magnetic run in fifty ended in another state."}, "notes": ["A learned potential took the relaxation's first steps, and DFT finished it. No distortion of lower symmetry was looked for, except any that an order of spins or orbitals brings, so the crystal may be unstable against one.", "The hull is built from a list of measured and predicted phases of these elements, in the same method. Most of those were relaxed by a learned potential and then loosely by DFT, which in a few left the potential's cell as it was.", "In our tests the cohesive energies of 22 transition metals missed by 0.4 eV per atom on average, and a compound carries its elements' errors in proportion.", "The states at the Fermi level are averaged over about 0.1 eV.", "A label such as Fe1 counts that element's sites, in the structure's order.", "The formation energy is relative to ferromagnetic bcc Fe, fcc Rh and fcc Al.", "Our list of phases has no other structure of this formula, so none was compared.", "r²SCAN puts the magnetic metals Cr, Fe and Co too low in energy beside many of their compounds, so one that has been made can seem unstable, most of all where that element is among its competing phases. In our tests, the formation energies of CoSb, Co₂P, Zr₂Co, HfCo₂, FeGe, FeSi and Cr₃Si lay about 0.1 to 0.2 eV per atom above measured ones, but those of Pt's alloys with Cr or Fe (CrPt₃, FePt, FePt₃ and Fe₃Pt) lay about as far below.", "The calculation leaves out spin–orbit coupling, which is strong on Rh, and can change or remove the moments, and with them the order and any gap.", "r²SCAN can give a metal moments that are too large, or that the real one lacks, and can choose the wrong order."], "structure": {"cell": {"a": 2.971, "b": 4.23, "c": 8.492}, "sites": [["Fe", "1a", 0, 0, 0], ["Fe", "2r", 0, 0.5, 0.2491], ["Rh", "1f", 0.5, 0.5, 0], ["Rh", "1h", 0.5, 0.5, 0.5], ["Rh", "2s", 0.5, 0, 0.252], ["Al", "1c", 0, 0, 0.5]], "relaxed_in": "r²SCAN", "before_relaxation": {"source": "a calculated one from the Alexandria database", "space_group": "Pmmm", "cell": {"a": 2.992, "b": 4.255, "c": 8.532}, "sites": [["Fe", "1a", 0, 0, 0], ["Fe", "2r", 0, 0.5, 0.2471], ["Rh", "1f", 0.5, 0.5, 0], ["Rh", "1h", 0.5, 0.5, 0.5], ["Rh", "2s", 0.5, 0, 0.2535], ["Al", "1c", 0, 0, 0.5]]}}, "values": {"formation_energy_eV_per_atom": -0.464, "energy_above_hull_meV_per_atom": 14, "cohesive_energy_eV_per_atom": 5.38, "band_gap_eV": 0.0, "states_at_fermi_level_per_eV_per_atom": 0.61, "unenhanced_sommerfeld_coefficient_mJ_per_K2_per_mol_of_atoms": 1.44, "density_g_per_cm3": 9.43, "volume_Å3_per_atom": 13.34, "magnetic_order": "ferromagnetic", "kind_of_order_is_decided_in_this_method": true, "net_moment_μB_per_formula_unit": 13.18, "dimensions_of_bonding": 3, "is_polar": false, "nearest_neighbours_Å": {"Fe–Rh": 2.58, "Rh–Al": 2.58}, "neighbours": {"Fe1": "8 Rh (4 at 2.58 and 4 at 2.61 Å) and 6 Fe (2 at 2.97 and 4 at 2.99 Å)", "Fe2": "8 Rh (6 at 2.58 and 2 at 2.60 Å), 4 Fe (2 at 2.97 and 2 at 2.99 Å) and 2 Al at 3.00 Å", "Rh1": "8 Fe at 2.58 Å and 6 Rh (2 at 2.97 and 4 at 3.01 Å)", "Rh2": "4 Al at 2.58 Å, 4 Fe at 2.60 Å and 6 Rh (2 at 2.97 and 4 at 2.98 Å)", "Rh3": "2 Al at 2.58 Å, 6 Fe (4 at 2.58 and 2 at 2.61 Å) and 6 Rh (2 at 2.97, 2 at 2.98 and 2 at 3.01 Å)", "Al": "8 Rh at 2.58 Å, 2 Al at 2.97 Å and 4 Fe at 3.00 Å"}, "lowest_mixture_of_other_formulas": [{"formula": "FeRh", "space_group": "Pm-3m", "share_of_atoms": 0.5, "formation_energy_eV_per_atom": -0.235, "structure_is_from": "the Materials Project"}, {"formula": "Rh2FeAl", "space_group": "Fm-3m", "share_of_atoms": 0.5, "formation_energy_eV_per_atom": -0.721, "structure_is_from": "the Materials Project"}], "energy_above_that_mixture_meV_per_atom": 14}, "run_times": {"relaxation_and_ground_state": ["The learned potential PET-OMat, first guess at the structure, which DFT may not use (8 atoms): 11 s on 4 vCPUs (AMD EPYC).", "r²SCAN single point, 8 runs (8 atoms): from 8 s (288 k-points, spin-polarised, light settings) to 20 s (384 k-points, spin-polarised, light settings) on 4 vCPUs (AMD EPYC), summing to 1.8 min.", "r²SCAN single point, 17 runs (spin-polarised): from 8 s (16 atoms, 144 k-points, light settings) to 28 s (32 atoms, 72 k-points, light settings) on 16 vCPUs (AMD EPYC), summing to 3.9 min.", "r²SCAN relaxation, 5 runs (spin-polarised): from 14 s (8 atoms, 378 k-points, 4 steps) to 74 s (32 atoms, 120 k-points, 5 steps) on 16 vCPUs (AMD EPYC), summing to 2.8 min.", "r²SCAN single point with band energies (8 atoms, 840 k-points, bands at 366 k-points, spin-polarised): 21 s on 16 vCPUs (AMD EPYC).", "Together these used 2.0 vCPU-hours."]}}